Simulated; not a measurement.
{"formula": "VSbO2F6", "space_group": "P-1", "property": "Seebeck coefficient against doping and temperature", "of": {"carriers": "electrons"}, "method": {"name": "Boltzmann equation at a constant relaxation time, on HSE06's bands with spin–orbit coupling, as our own script fitted them to its levels and r²SCAN's", "program": "The DFT code and BoltzTraP2 26.3.1", "known_error": "In our only tests with gaps over 1 eV in r²SCAN, on three oxides and TiCoSb, whose gaps reach 2.2 eV, it fell short of all 14 measured coefficients, typically by a third."}, "notes": ["BoltzTraP2 interpolated the bands from 82 k-points that symmetry leaves distinct, and misses further points near the edges by about 1 meV.", "Each mass is that of one parabolic band with as many electrons and the same conductivity or Seebeck coefficient.", "While one sign of carrier conducts, the coefficient depends on how the relaxation time changes with energy, and not on its length. The second set of values has scattering in proportion to the density of states, which in doped crystals missed measurements by more, nearly always falling short, and sometimes had the wrong sign.", "Doping only moves the Fermi level in the static crystal's bands, which is crude at 10²¹ per cm³. Phonon drag and polarons are left out, and whether the crystal can be so doped or so heated isn't calculated.", "The remaining notes are on the crystal's structure and ground state.", "In our tests on thirteen oxides of pentavalent V, the gap in r²SCAN was from 13% narrower than the measured one to 30% wider, and more often wider."], "caution": "Some of these results are doubtful; see the notes after them.", "structure": {"cell": {"a": 5.611, "b": 6.834, "c": 7.135, "alpha": 93.02, "beta": 69.89, "gamma": 90.18}, "sites": [["V", "2i", 0.1715, 0.2067, 0.2226], ["Sb", "2i", 0.3907, 0.7528, 0.2549], ["O", "2i", 0.1451, 0.9641, 0.2601], ["O", "2i", 0.4543, 0.2215, 0.0411], ["F", "2i", 0.0306, 0.7488, 0.9042], ["F", "2i", 0.166, 0.5658, 0.2039], ["F", "2i", 0.2228, 0.7391, 0.5359], ["F", "2i", 0.2333, 0.3024, 0.4296], ["F", "2i", 0.3898, 0.0537, 0.7089], ["F", "2i", 0.3784, 0.4459, 0.7571]], "relaxed_in": "r²SCAN+rVV10", "starting_structure": "a calculated one from the Open Quantum Materials Database"}, "values": {"net_doping_per_cm3": [1e+18, 1e+19, 1e+20, 1e+21], "seebeck_coefficient_microvolt_per_K": {"300 K": [-769, -571, -372, -166], "600 K": [-783, -585, -386, -180], "900 K": [-804, -606, -407, -205]}, "seebeck_coefficient_with_scattering_by_density_of_states_microvolt_per_K": {"300 K": [-758, -559, -361, -163], "600 K": [-791, -592, -393, -191], "900 K": [-822, -624, -426, -227]}, "seebeck_coefficient_by_axis_microvolt_per_K": {"best conducting": {"300 K": [-774, -576, -376, -170], "600 K": [-784, -585, -386, -179], "900 K": [-800, -602, -403, -200]}, "second": {"300 K": [-753, -555, -356, -152], "600 K": [-789, -591, -392, -191], "900 K": [-835, -637, -439, -243]}, "third": {"300 K": [-722, -523, -324, -118], "600 K": [-753, -555, -356, -150], "900 K": [-790, -591, -393, -194]}}, "conductivity_over_relaxation_time_1e18_per_ohm_m_s": {"300 K": [0.0018, 0.018, 0.17, 1.6], "600 K": [0.0011, 0.011, 0.11, 0.98], "900 K": [0.00081, 0.0081, 0.08, 0.74]}, "conductivity_over_relaxation_time_by_axis_1e18_per_ohm_m_s": {"best conducting": {"300 K": [0.0044, 0.044, 0.44, 4.1], "600 K": [0.0028, 0.028, 0.28, 2.5], "900 K": [0.0021, 0.021, 0.2, 1.9]}, "second": {"300 K": [0.00064, 0.0064, 0.063, 0.54], "600 K": [0.00038, 0.0038, 0.037, 0.34], "900 K": [0.00031, 0.0031, 0.03, 0.28]}, "third": {"300 K": [0.00023, 0.0023, 0.023, 0.18], "600 K": [0.00011, 0.0011, 0.011, 0.088], "900 K": [7.1e-05, 0.00071, 0.007, 0.061]}}, "fermi_level_above_the_conduction_band_bottom_eV": {"300 K": [-0.19, -0.13, -0.07, 0.0], "600 K": [-0.41, -0.29, -0.17, -0.05], "900 K": [-0.64, -0.46, -0.29, -0.1]}, "conductivity_mass_in_electron_masses": {"300 K": [16, 16, 16, 18], "600 K": [26, 26, 26, 29], "900 K": [35, 35, 35, 38]}, "seebeck_mass_in_electron_masses": {"300 K": [8.5, 8.4, 8.3, 7.1], "600 K": [4.7, 4.7, 4.6, 4.0], "900 K": [3.7, 3.7, 3.7, 3.4]}, "highest_power_factor_over_relaxation_time_1e10_W_per_m_K2_s": {"300 K": 4.6, "600 K": 3.2, "900 K": 3.1}, "doping_at_that_power_factor_per_cm3": {"300 K": 7e+20, "600 K": 8e+20, "900 K": 1e+21}, "seebeck_coefficient_at_that_power_factor_microvolt_per_K": {"300 K": -195, "600 K": -201, "900 K": -205}, "gap_of_these_bands_eV": 4.78}, "ground_state": {"method": "r²SCAN+rVV10", "program": "dft", "energy_above_hull_meV_per_atom": 0, "magnetic_order": "none"}, "notes_on_the_results": {"notes": ["The electrons are so heavy that they may hop rather than move in bands, which the calculation assumes.", "The bands are r²SCAN's, corrected by a fit to HSE06's own levels at 40 k-points. Near the edges the fit misses a point that is left out of it by about 3 meV, on average.", "The bands have a gap of 4.78 eV, against a gap of 3.55 eV in r²SCAN with spin–orbit coupling.", "Within 0.3 eV of their bottom, the conduction bands have minima at the zone-boundary point k = (0.5, 0.5, 0) (one valley) and at the zone-boundary point k = (0.5, −0.5, 0.5) (one valley, 0.22 eV higher). Here k is in the reciprocal axes of the conventional cell. Valleys with a barrier of under 15 meV between them count as one.", "The values without an axis are for grains of all orientations side by side. In so low a symmetry the axes are the conductivity's principal ones, which are found anew at each doping and temperature. It can conduct under 5% as well along the third as it does at best, so the coefficient there is of little use.", "The highest power factor is sought among the dopings of 10¹⁷ to 10²¹ per cm³ that give the coefficient the carriers' own sign, and leave the Fermi level within 0.5 eV of the gap. At 900 K it is still rising at one of those limits.", "The remaining notes are on the crystal's structure and ground state.", "The crystal's relaxation moved far from the starting structure."]}, "run_times": {"this_property": ["r²SCAN single point (20 atoms, 36 k-points): 14 s on 4 vCPUs (AMD EPYC).", "r²SCAN single point (20 atoms, 160 k-points): 22 s on 16 vCPUs (AMD EPYC).", "r²SCAN single point with band energies, 2 runs (20 atoms, 36 k-points): 8 s (bands at 67 k-points) and 14 s (bands at 156 k-points) on 16 vCPUs (AMD EPYC).", "r²SCAN+SOC single point with band energies, 4 runs (20 atoms, 36 k-points): from 19 s (bands at 4 k-points) to 60 s (bands at 82 k-points) on 16 vCPUs (Intel Xeon), summing to 2.6 min.", "Gaussian-process model of a hybrid's correction to the bands, 3 runs: 2 s each on 4 vCPUs (AMD EPYC), summing to 6 s.", "HSE06+SOC single point with band energies, 3 runs (20 atoms, 18 k-points, light settings): from 1.8 min (bands at 9 k-points) to 3.3 min (bands at 12 k-points) on 16 vCPUs (Intel Xeon), summing to 7.3 min.", "BoltzTraP2, band interpolation and Boltzmann transport (20 atoms, 15 bands, 82 irreducible k-points): 5 s on 4 vCPUs (AMD EPYC).", "BoltzTraP2, band interpolation and search for valleys (20 atoms, 15 bands, 82 irreducible k-points): 2 s on 4 vCPUs (AMD EPYC).", "Together these used 2.9 vCPU-hours."]}}